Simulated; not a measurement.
{"formula": "In4Sn3O12", "space_group": "P1", "property": "point defect", "of": {"defect": "Cl on O's site", "site": ["O", "1a", 0.478, 0.6252, 0.1739]}, "method": {"name": "r²SCAN supercell at one k-point, searched from several starting structures in PBEsol, relaxed in VASP, given its energies by single points in our DFT code, corrected for its size, and set against HSE06's band edges", "program": "VASP 6.6.1 for the supercells' structures, with our DFT code for their energies, our DFT code for the band edges and the permittivity, and pydefect 0.10.1 for the correction", "known_error": "Twenty donors' levels were 0.15 eV from measured ones on average, but the seven deeper than 0.1 eV were 0.4 off and the worst 1.4; formation energies were 0.5 eV off for Schottky and Frenkel pairs, nearly all in halides, and a like calculation of neutral oxygen vacancies was 0.8 eV off. All those tests but the oxygen vacancies' had VASP's energies for the supercells, and not our DFT code's. The cells weren't relaxed again in our DFT code, which would usually change the energies only slightly."}, "notes": ["The remaining notes are on the crystal's structure and ground state.", "The gap of an oxide of Zn, Cd, In or tetravalent Sn in r²SCAN is often half the real one."], "caution": "Some of these results are doubtful; see the notes after them.", "values": {"host_band_gap_eV": 2.75, "stable_charges": [1, 0], "further_charges_may_be_stable": true, "transition_levels": [{"charges": "+1/0", "above_valence_band_eV": 2.74, "below_conduction_band_eV": 0.01, "kind": "shallow donor"}], "formation_energy_with_fermi_level_at_valence_band_top_eV": {"+1": -1.1, "0": 1.64}, "formation_energy_with_fermi_level_in_mid_gap_eV": 0.28, "growth_for_these_energies": {"favours_the_defect": "most", "chemical_potentials_from_elements_at_0_K_eV": {"Cl": -1.76, "O": -2.8}, "in_equilibrium_with": ["the phases into which the crystal would decompose, in its place", "elemental Sn", "solid SnO₂ from the Materials Project", "solid InOCl from the Materials Project"]}}, "structure": {"cell": {"a": 6.184, "b": 6.242, "c": 6.273, "alpha": 99.47, "beta": 99.46, "gamma": 99.46}, "sites": [["In", "1a", 0, 0, 0], ["In", "1a", 0.0924, 0.5525, 0.2547], ["In", "1a", 0.5343, 0.2897, 0.18], ["In", "1a", 0.7058, 0.8153, 0.4666], ["Sn", "1a", 0.2558, 0.0831, 0.5444], ["Sn", "1a", 0.3968, 0.6902, 0.8627], ["Sn", "1a", 0.7922, 0.3746, 0.7243], ["O", "1a", 0.0781, 0.5859, 0.9063], ["O", "1a", 0.2159, 0.2647, 0.294], ["O", "1a", 0.3022, 0.7595, 0.5544], ["O", "1a", 0.3403, 0.0032, 0.9568], ["O", "1a", 0.4521, 0.373, 0.7511], ["O", "1a", 0.478, 0.6252, 0.1739], ["O", "1a", 0.574, 0.105, 0.4609], ["O", "1a", 0.7147, 0.7684, 0.8058], ["O", "1a", 0.8106, 0.2736, 0.0248], ["O", "1a", 0.8144, 0.4975, 0.4479], ["O", "1a", 0.9856, 0.1179, 0.6822], ["O", "1a", 0.9841, 0.8667, 0.2874]], "relaxed_in": "r²SCAN", "starting_structure": "a calculated one from the Materials Project"}, "ground_state": {"method": "r²SCAN", "program": "our DFT code", "energy_above_hull_meV_per_atom": 40, "magnetic_order": "none"}, "notes_on_the_results": {"notes": ["Charges from +1 to −1 were calculated, in a supercell of 76 atoms whose images lie 9.5 Å apart. There, at one mean-value k-point, away from Γ, VASP relaxed ten defect structures with PBEsol, and then, with r²SCAN, the best at each charge that the defect held. A relaxation stops, often at its first step in the second functional, once it is predicted to gain under 4 meV more in the first or 8 meV in the second, and that gain is counted. One that runs out of steps may have up to 50 meV left. The size correction (after Kumagai and Oba) uses a static permittivity of 15.9 to 19.7 by axis. Of three sites it is on the one that is lowest at a charge of +1, by 0.37 and 0.37 eV in PBEsol. Its other charges were started only there, and on another site its levels may differ. Of the twelve sites that O has, only three were calculated.", "Aligned by the mean electrostatic potential, HSE06's valence-band top lies 0.78 eV below r²SCAN's, and its conduction-band bottom 0.17 eV above r²SCAN's, whose gap is 1.80 eV with the supercell's settings. These values leave out spin–orbit coupling, which hardly changes the ground state's gap. Unless it is said below, a deep level stays put while those edges move, so its depth changes by that edge's shift.", "The formation energies and levels are from single points in our DFT code with r²SCAN, at the same k-point, on the structures that VASP relaxed: the perfect cell's and the defect's at a charge of +1. The elements' energies are our DFT code's too, as the chemical potentials are. The structures, the spins, the orbitals that decide which states count and the band masses are VASP's. So are r²SCAN's own gap and band edges above.", "The level (+1/0) is shallow: no deeper state of its electron was found by a search that began in PBEsol, and a hydrogen-like model with a calculated band mass of 0.2 free-electron masses binds it by under 0.01 eV.", "At a charge of +1, it has 1 Sn at 2.39 Å, 3 In at 2.43 to 2.77 Å and 4 O at 2.80 to 2.91 Å, where O had 1 Sn at 2.06 Å, 3 In at 2.16 to 2.50 Å and 4 O at 2.70 to 2.84 Å.", "These energies put the crystal 40 meV per atom above its competing phases of other formulas, so it is taken as level with them, which narrows the chemical potentials' range or fixes them.", "At a charge of −1 the extra electrons spread widely from each of the search's usual starting structures that settled in PBEsol, whose conduction band lies too low. So four distorted starting structures were relaxed again at a k-point where that band lies 0.91 eV higher. None gave a settled structure with those electrons localised in the gap. A DX centre isn't ruled out.", "Cl₂ and O₂ are taken as no richer than at 1000 K and 1 bar, and all else is at 0 K. With the Fermi level less than 1.10 eV above the valence-band top its energy is below zero, so it would form until it had pushed the Fermi level back.", "Only the nearest neighbours are listed, so longer bonds may be left out. HSE06 often makes so wide a gap too narrow, by a few tenths of an eV or, in the widest, by over 2 eV, so levels may lie further from one edge or both than is given, and one just inside the true gap may be missed. The edges' error also passes into the formation energies of charged states, and of those with a shallow or localised carrier.", "Another form of this crystal is 1 meV per atom lower, so this one may be unstable to a distortion that this supercell can't hold."]}, "run_times": {"this_property": ["Our DFT code, r²SCAN single point, 3 runs: from 17 s (19 atoms, 48 k-points) to 61 s (76 atoms, 1 k-point, charged cell) on 4 vCPUs, summing to 95 s.", "Our DFT code, HSE06 single point with band energies (19 atoms, 48 k-points, bands at 1 k-point): 2.6 min on 16 vCPUs (AMD EPYC).", "Our DFT code, r²SCAN single point with band energies (19 atoms, 100 k-points, bands at 4 k-points): 13 s on 16 vCPUs (AMD EPYC).", "Our DFT code, r²SCAN DFPT Γ-point phonons, permittivity and Born charges with their ground state (19 atoms, 75 k-points, further k-points of its own for the field's response): 5.1 min on 16 vCPUs (AMD EPYC).", "pydefect, finite-size charge corrections, 9 runs: 2 to 3 s each on 4 vCPUs (AMD EPYC), summing to 19 s.", "Its runs, timed or not, include those on the perfect crystal, and any on an element, but not those behind its hull of competing phases."]}}